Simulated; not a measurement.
{"property": "migration barrier of a dopant or an impurity", "host": "GeO2", "host_structure": "α-quartz", "guest": "Cu", "defect": "interstitial Cu", "charge": 1, "unpaired_electrons": 0, "choice_of_charge": "A rough first look in r²SCAN tried the charges +2, +1 and 0, and set aside 0, for which it had no lowest form that held its carriers. This one was taken as the lowest of the rest over part of the gap. It needn't be the stable one at a given Fermi level.", "definition": "The highest point of the lowest path that was found on which the guest can travel without end in at least one direction, counted from the defect's lowest form (a form is a relaxed local minimum), at a fixed charge and spin. As for diffusion in equilibrium, the path needn't pass through that form, though a guest that starts there has to get out of it first. The guest may take a host atom's site while that atom stays beside it (within 3.3 Å for the lowest form, unless the path has a lower one, and about 4.7 Å on the way, or 0.3 Å more in the larger cell). It leaves out the energy to form the defect, and any trapping at others.", "method": "Plane-wave PAW DFT in our DFT code, on the host's r²SCAN lattice, with the supercell fixed and all atoms free. Forms were relaxed from many starts and joined by climbing-image elastic bands, in r²SCAN at 420 eV, in 72 sites with one mean-value k-point. The search then went on from its low forms and hops in 243 sites with the Γ point. In all it took 70 relaxations and 25 bands in r²SCAN. r²SCAN's barrier is from single points on the deciding structures, at 520 eV with one mean-value k-point. HSE06's adds to each of those the change from r²SCAN to HSE06 in the 72-site cell, where both relaxed the forms and the bands. HSE06 had no search of its own. The barrier has no spin polarisation. Single points at 420 eV, with the searches' k-points, then tested the lowest form and the highest saddle against r²SCAN's triplet and, if that lay under 2.5 eV above, against a start with opposite spins. Warnings about magnetism can come from those. A charged cell has a uniform background, and no correction, which would nearly cancel in a barrier. There is no zero-point, thermal, spin–orbit or added dispersion term.", "known_errors": "Against measured barriers of interstitials, r²SCAN missed 13 in covalent semiconductors, mostly silicon, by 0.11 eV on average (at worst 0.75 too low); 5 of H, Li and He in TiO₂, SnO₂ and In₂O₃ by 0.42 eV on average (at worst 1.15 too low); and 10 loosely measured ones, most in nitrides, by 0.43 eV on average (at worst 1.15 too low). HSE06 did about as well. None was of a halogen or in HfO₂, ZrO₂ or Al₂O₃, and a measured barrier can include trapping or be along a harder direction. The search can miss a lower form or path. A second one, with other random starts and twice the effort, moved 3 of 97 barriers by over 0.1 eV. VASP, on the same structures, came within 0.02 eV of 18 r²SCAN barriers of closed-shell defects in hosts with a gap, on average, and 0.11 at worst.", "migration_barrier_eV": {"r2SCAN": 0.23, "HSE06": 0.15}, "r2SCAN_barrier_is_for_travel": "along [0 0 1]", "directions": {"about": "These are r²SCAN's as relaxed, and those by extent count from form A. Directions and planes are in the conventional cell, and stand for their equivalents, which together may span more dimensions than one path does. All but the lowest had a lighter search, and so are upper bounds.", "r2SCAN_barriers_by_extent_of_travel_eV": {"along [0 0 1]": 0.24, "in all three dimensions": 0.8}}, "path": {"about": "Structures and energies here are r²SCAN's as relaxed, before the final single points, and energies count from form A. A letter stands for all of a form's copies by symmetry, and a hop may be taken either way. Up to five of the lowest forms are listed, with those on the path. Other atoms than those named may lie well off their sites.", "forms": {"A": {"r2SCAN_energy_eV": 0.0, "is": "Cu between the sites. Nearest to the guest are 2 O at 1.88 Å."}, "B": {"r2SCAN_energy_eV": 0.63, "is": "Cu between the sites. Nearest to the guest are 2 O at 1.82 Å."}}, "hops": [{"hop": 1, "between": ["A", "A"], "largest_moves": "Cu by 2.1 Å", "r2SCAN_energies_along_it_eV": [0.0, 0.11, 0.24, 0.18, 0.05, 0.0], "is_the_highest": true}], "a_sequence_of_hops_that_repeats": [1], "at_the_highest_saddle": "Nearest to the guest are 4 O at 2.04 to 2.16 Å."}, "r2SCAN_as_relaxed_by_sites_in_the_supercell_eV": {"72": 0.25, "243": 0.24, "72, for the larger cell's form and saddle": 0.24}, "structures": {"about": "The cells are the host's r²SCAN ones. The atoms are those within 4.5 Å of the guest, in Å from it, as r²SCAN relaxed them. The saddle needn't lie beside the lowest form.", "space_group": "P3_121 (152)", "conventional_cell_ang": [[4.986, 0.0, 0.0], [-2.493, 4.318, 0.0], [0.0, 0.0, 5.677]], "supercell_ang": [[-7.48, 12.955, 0.0], [-7.48, -12.955, 0.0], [0.0, 8.637, 17.032]], "lowest_form": ["Cu 0.00 0.00 0.00", "O -1.55 -0.99 -0.36", "O 1.63 0.85 0.36", "O 0.72 -2.20 -1.45", "O 1.55 -1.72 1.45", "O 0.82 1.27 -2.31", "O -1.51 -0.08 2.31", "Ge 1.75 2.01 -1.01", "Ge -2.62 -0.50 1.02", "Ge -0.92 -2.56 -0.96", "Ge 2.68 -0.49 0.96", "O -1.67 2.04 -1.41", "O -0.93 2.47 1.41", "Ge -0.84 1.49 -2.85", "Ge -0.87 1.47 2.85", "O -1.44 -0.07 -3.35", "O 0.78 1.21 3.35", "O 1.09 3.49 -0.41", "O -3.57 0.80 0.41", "O -1.04 -3.56 0.45", "O 3.60 -0.88 -0.45", "Ge -3.35 1.89 -0.96", "Ge 0.04 3.85 0.96", "O -1.75 -3.14 -2.36", "O 3.60 -0.05 2.36", "O 3.38 2.20 -1.51", "O -3.60 -1.83 1.51", "Ge 1.62 -2.84 -2.83", "Ge 1.65 -2.82 2.83"], "highest_saddle": ["Cu 0.00 0.00 0.00", "O -1.78 -0.78 0.60", "O 0.48 1.59 -1.22", "O 0.36 -2.01 -0.44", "O 1.25 1.12 1.36", "Ge -1.29 -2.41 0.08", "Ge 1.45 2.35 0.08", "Ge -1.17 1.84 -1.85", "O -1.74 0.26 -2.33", "Ge 2.29 -0.18 1.99", "O 1.20 -1.46 2.47", "O -2.00 2.45 -0.45", "O 3.23 -0.59 0.58", "Ge -2.78 -0.24 1.97", "Ge 1.32 -2.60 -1.82", "O 1.15 -1.45 -3.12", "O -1.70 0.20 3.28", "O -2.09 -2.96 -1.35", "O -1.26 2.80 2.43", "O 3.18 0.24 -2.29", "O -1.39 -3.38 1.50", "O 0.79 3.84 0.63", "O 3.06 2.52 -0.49", "O -3.76 1.08 1.41", "Ge -3.65 2.18 0.06", "O 2.95 -2.80 -1.27", "Ge 2.21 -0.18 -3.69", "Ge -1.13 1.75 3.83", "Ge 3.84 -2.15 0.08"]}, "warnings_in_any_run_including_those_set_aside": {"cutoff_below_recommended": "The cutoff of 420 eV is below the recommended 500 eV.", "neb_end_point": "The last end point is at least 0.644 eV higher than another geometry on the same side of the energy maximum, so the barrier from this end point is underestimated."}, "run_times": ["a first look at one charge, with several r²SCAN relaxations side by side, in our DFT code (73 atoms): 302 s on 16 vCPUs (AMD EPYC).", "a stretch of the search, which is many r²SCAN relaxations and elastic bands, in our DFT code, 2 runs (73 to 244 atoms): 1,785 to 2,105 s each on 16 vCPUs (AMD EPYC).", "r²SCAN single point, in our DFT code, 2 runs (73 atoms): 16 to 19 s each on 16 vCPUs (AMD EPYC).", "r²SCAN single point, at the higher cutoff and on the finer mesh, in our DFT code, 2 runs (244 atoms): 100 to 109 s each on 16 vCPUs (AMD EPYC).", "relaxations in r²SCAN and then in HSE06, in our DFT code (73 atoms): 52 s on 16 vCPUs (AMD EPYC).", "elastic bands in r²SCAN and then in HSE06, with their ends' relaxations, in our DFT code (73 atoms): 332 s on 16 vCPUs (AMD EPYC).", "HSE06 single point, in our DFT code (73 atoms): 50 s on 16 vCPUs (AMD EPYC).", "r²SCAN single points that test a closed shell against spin-polarised states, in our DFT code, 3 runs (73 to 244 atoms): 48 to 252 s each on 16 vCPUs (AMD EPYC)."]}